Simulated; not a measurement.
{"formula": "BiCu3Co4O12", "space_group": "Im-3", "property": "effective masses", "method": {"name": "r²SCAN+U without spin–orbit coupling or phonons, as the bare bands' conductivity masses, averaged over each edge's carriers at 300 K", "program": "The DFT code and BoltzTraP2 26.3.1"}, "notes": ["The distance to the next band is the least at one k-point, among the states within 0.1 eV of the edge.", "Spin–orbit coupling on its heavy atoms can change the masses markedly.", "The remaining notes are on the crystal's structure and ground state.", "r²SCAN binds monovalent Cu in oxides too weakly against divalent Cu and the metal, by about 0.1 eV for each Cu atom in our test against measurement. So it makes Cu₂O unstable against CuO and Cu, though the real one is stable.", "r²SCAN+U puts Cu's and Ag's filled d levels too high, so such a compound's gap is typically 0.8 to 1.5 eV too narrow, and can close."], "caution": "Some of these results are doubtful; see the notes after them.", "values": {"electron_mass_mₑ": 2.2, "electron_density_of_states_mass_mₑ": 5.9, "effective_density_of_conduction_states_at_300_K_per_cm3": 3.6e+20, "conduction_bottom_at": "Γ", "distance_to_the_next_conduction_band_eV": 0.0, "hole_mass_mₑ": 5.0, "hole_density_of_states_mass_mₑ": 6.6, "effective_density_of_valence_states_at_300_K_per_cm3": 4.3e+20, "valence_top_at": "Γ", "distance_to_the_next_valence_band_eV": 0.26}, "structure": {"cell": {"a": 7.136}, "sites": [["Bi", "2a", 0, 0, 0], ["Cu", "6b", 0, 0.5, 0.5], ["Co", "8c", 0.25, 0.25, 0.25], ["O", "24g", 0, 0.1755, 0.3099]], "relaxed_in": "r²SCAN+U (U = 2.3 eV on Co)", "starting_structure": "a calculated one from the Alexandria database"}, "ground_state": {"method": "r²SCAN+U", "program": "dft", "energy_above_hull_meV_per_atom": 35, "magnetic_order": "none"}, "notes_on_the_results": {"notes": ["Three bands meet at the conduction bottom, to within 5 meV.", "HSE06 puts the valence top at P, so the holes' masses may differ from these.", "The gap of these bands, 0.53 eV, is well under HSE06's with spin–orbit coupling, 1.69, but HSE06 can overstate the gaps of such compounds, so either may be the nearer.", "The remaining notes are on the crystal's structure and ground state.", "One compound that might be among its lowest competing phases, Cu₅Co₁₉O₃₂ (structure by analogy, space group R3m, with 56 atoms in its primitive cell), went uncalculated, so the energy above the hull may be too low."], "on_the_method": {"known_error": "We have no test on bands as narrow as its holes', whose masses depend strongly on the functional and the U, and whose real carriers often hop as small polarons."}}, "run_times": {"this_property": ["r²SCAN+U single point with band energies, 6 runs (20 atoms, 6×6×6 k-mesh): from 11 s (bands at 51 k-points) to 31 s (bands at 320 k-points) on 16 vCPUs (AMD EPYC), summing to 2.2 min.", "BoltzTraP2, band interpolation and Boltzmann transport (20 atoms, 7 bands, 575 irreducible k-points): 25 s on 4 vCPUs (AMD EPYC).", "Together these used 37 vCPU-minutes."]}}